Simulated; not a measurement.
{"formula": "Mg(BF4)F", "space_group": "C2/c", "property": "band gap", "method": {"name": "HSE06, without phonons or spin–orbit coupling, but for the values that name the coupling", "program": "dft"}, "notes": ["HSE06's band edges were sought on its k-mesh, at points where the ground state's bands lie at or near their edges, and where its own levels pointed to a narrower gap. So a place that symmetry doesn't fix is usually taken from those bands, and is only rough.", "Coordinates of k are in the reciprocal axes of the conventional cell."], "structure": {"cell": {"a": 7.327, "b": 7.101, "c": 7.19, "beta": 119.55}, "sites": [["Mg", "4a", 0, 0, 0], ["B", "4e", 0, 0.3886, 0.25], ["F", "4e", 0, 0.9233, 0.25], ["F", "8f", -0.0049, 0.2749, 0.0875], ["F", "8f", 0.1786, 0.5019, 0.3365]], "relaxed_in": "r²SCAN", "starting_structure": "a calculated one from the Alexandria database"}, "values": {"band_gap_eV": 9.92, "gap_type": "indirect", "valence_top_at": "near k = (0.32, 0, 0.23)", "conduction_bottom_at": "Γ", "least_direct_gap_eV": 9.96, "least_direct_gap_at": "Γ", "band_gap_with_spin_orbit_eV": 9.92}, "ground_state": {"method": "r²SCAN", "program": "dft", "energy_above_hull_meV_per_atom": 16, "band_gap_eV": 8.48, "magnetic_order": "none"}, "notes_on_the_results": {"notes": ["Spin–orbit coupling doesn't change the gap in r²SCAN on this structure, and so is taken not to change HSE06's."], "on_the_method": {"known_error": "In our tests on 19 halides to which it gave over 6 eV, HSE06 was 2 eV narrower than the measured gap on average."}}, "run_times": {"this_property": ["HSE06 single point with band energies (14 atoms, 32 k-points, bands at 3 k-points): 12 s on 16 vCPUs (AMD EPYC).", "r²SCAN+SOC single point with band energies (14 atoms, 64 k-points, with a search for the band edges over many further k-points): 10 s on 16 vCPUs (AMD EPYC).", "Together these used 5.9 vCPU-minutes.", "Of these, the runs added for a study of the band edges with spin–orbit coupling (methods run: r²SCAN+SOC) used 2.7 vCPU-minutes.", "A calculation may also rest on runs that weren't added for it."]}}